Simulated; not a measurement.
{"formula": "CdAu2F8", "space_group": "P4/mcc", "property": "effective masses", "method": {"name": "r²SCAN without spin–orbit coupling or phonons, as the bare bands' conductivity masses, averaged over each edge's carriers at 300 K", "program": "The DFT code and BoltzTraP2 26.3.1"}, "notes": ["A carrier's mass is the harmonic mean over directions.", "The distance to the next band is the least at one k-point, among the states within 0.1 eV of the edge.", "Spin–orbit coupling on its heavy atoms can change the masses markedly.", "Spin–orbit coupling splits a degenerate valence top, and can make the holes' density-of-states mass lighter.", "The remaining notes are on the crystal's structure and ground state.", "In our tests on compounds of Rh, Ir, Pd, Pt or Au with oxygen or a halogen, the gap in r²SCAN was typically 30 to 50% narrower than HSE06's, which may itself be too wide.", "With spin–orbit coupling a gap in r²SCAN is usually too narrow, so it needn't be nearer the real one than the gap without."], "caution": "Some of these results are doubtful; see the notes after them.", "structure": {"cell": {"a": 5.755, "c": 10.317}, "sites": [["Cd", "2a", 0, 0, 0.25], ["Au", "4e", 0, 0.5, 0], ["F", "16n", 0.1468, 0.3073, 0.1302]], "relaxed_in": "r²SCAN", "starting_structure": "a measured one from the Crystallography Open Database"}, "values": {"electron_mass_mₑ": 1.6, "electron_masses_by_direction_mₑ": {"in the ab plane": 2.5, "along c": 0.96}, "electron_density_of_states_mass_mₑ": 1.7, "effective_density_of_conduction_states_at_300_K_per_cm3": 5.7e+19, "conduction_bottom_at": "M", "distance_to_the_next_conduction_band_eV": 0.36, "hole_mass_mₑ": 3.3, "hole_masses_by_direction_mₑ": {"in the ab plane": 3.3, "along c": 3.3}, "hole_density_of_states_mass_mₑ": 5.7, "effective_density_of_valence_states_at_300_K_per_cm3": 3.4e+20, "valence_top_at": "M", "distance_to_the_next_valence_band_eV": 0.0}, "ground_state": {"method": "r²SCAN", "program": "dft", "energy_above_hull_meV_per_atom": 0, "magnetic_order": "none"}, "notes_on_the_results": {"notes": ["Two bands meet at the valence top.", "The remaining notes are on the crystal's structure and ground state.", "Learned potentials relaxed some other structures of this formula and put them higher, and DFT didn't calculate them, so one may still be lower."], "on_the_method": {"known_error": "We have no test on bands as narrow as its holes', whose masses depend strongly on the functional, and whose real carriers often hop as small polarons."}}, "run_times": {"this_property": ["r²SCAN single point with band energies, 2 runs (22 atoms, 36 k-points): 16 s (bands at 24 k-points) and 16 s (bands at 13 k-points) on 4 vCPUs (AMD EPYC).", "r²SCAN single point with band energies, 4 runs (22 atoms, 36 k-points): from 21 s (bands at 137 k-points) to 39 s (bands at 320 k-points) on 16 vCPUs (AMD EPYC), summing to 2.1 min.", "BoltzTraP2, band interpolation and Boltzmann transport (22 atoms, 10 bands, 279 irreducible k-points): 9 s on 4 vCPUs (Intel Xeon).", "Together these used 36 vCPU-minutes."]}}